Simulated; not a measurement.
{"subject": "A step of wet etching: the Ti–O bond of Ti(OSiH₃)₂(OH)–OSiH₃, attacked in water by HF₂⁻, with 3 further water molecules", "context": "The cluster is a free molecule that stands for one site of a silicate of Ti, with no lattice to hold it. A metal starts with at most four neighbours here, fewer than it has in many solids, and so may react far more easily than its film. Its levels include its uptake of water, which is taken to be fast, so they aren't like for like with a nonmetal's. It can take up only the case's own few waters, which it shares with any second metal, so it may still have too few. The etchant is met in buffered and dilute HF. Clusters and etchants are crossed systematically, so this needn't be a workable etch, and one step's rate isn't a film's etch rate.", "cluster_smiles": "[OH][Ti:1]([O][SiH3])([O][SiH3])[O:2][SiH3]", "etchant_smiles": "[F-:3].F", "numbered_atoms": "1 is the centre, 2 leaves it, and 3 or an atom like it attacks. Protons on N, O, S and halogens are free to move, so the names are of the starting forms.", "total_charge": -1, "method": {"search": "A learned potential (OrbMol-v2), with a correction for the solvent that we fitted to DFT, searched at random for the complexes, intermediates and saddles, with protons passing directly or by way of the other molecules. It kept only paths on which the named etchant breaks the named bond, though a water may bind the centre too, and which leave the cluster's other bonds whole. So an attack by another of the molecules, on another bond or on a capping group may be faster. It also left out structures with a further bridge to a metal, which can be much lower. Most of that search ran on a quicker network that we taught to copy the potential, which then refined the lowest. A second search tried more of the waters on each metal, and other ways of sharing them and their protons, at the minima and saddles of the likelier paths, and a third did so again at those that then seemed to decide the barrier. DFT converged those that seemed clearly lower, and ωB97M-V chose among them. B3LYP-D4 binds each of a metal's ligands about 10 kJ/mol more weakly than ωB97M-V. That, and its liking for H₃O⁺, were then allowed for in choosing those forms, the paths and the side wells. All structures are closed shells, so no path by way of radicals, or of the solid's own electrons and holes, was searched.", "structures_and_vibrations": "B3LYP-D4 in PySCF, in a C-PCM continuum of water with SMD's radii (but at least 2 Å for metals), then converged the lowest candidates, followed each saddle downhill to both its ends by relaxations in short steps, and gave the vibrations, by differences of its forces. Its basis is def2-SVP on H to F, and def2-TZVP on heavier atoms without the main groups' f functions, with diffuse functions on N, chalcogens and halogens. Every structure, vibration and energy here is from DFT or beyond. ", "energies": "Final energies are single points by PySCF, in the def2-TZVPD basis with density fitting, in SMD's continuum of water at 25 °C, with SMD18's radii for Br and I and at least 2 Å for each metal. Elements past Kr have def2's scalar-relativistic core potentials, and there is no other relativity, no spin–orbit coupling and no counterpoise correction. The second continuum is C-PCM, with 1.2 times the van der Waals radii (1.32 Å for H, and at least 2.4 Å for metals) and no surface tensions. The values in a vacuum are on the same structures. There most ions with two or more negative charges don't bind their last electrons, which only the basis holds in. CCSD(T) is a composite estimate of its basis limit in a vacuum, with ωB97M-V's solvation energy added: Hartree–Fock in quadruple zeta, MP2's correlation extrapolated from triple and quadruple zeta (both by PySCF), and Psi4's DLPNO-CCSD(T) less its local MP2 in triple zeta, with its normal cut-offs, but for a tight one on pairs and looser ones on triples. The bases are jun-cc-pV(n+d)Z for H, B to F and Al to Cl, cc-pwCVnZ for the d block, and aug-cc-pwCVnZ less its highest diffuse shell for the heavier p block, with core potentials from Cu on. The d block's outer cores and the heavier p block's d shells are correlated, and other cores are frozen. On 14 small reactions of ours, the local approximation was 0.014 eV (0.6% of their mean size) from canonical CCSD(T) on average, and at most 0.04 eV (3%), and bound every complex a little too weakly.", "charges_and_bond_orders": "Charges, Wiberg's bond orders (both in intrinsic atomic orbitals) and frontier levels are ωB97M-V's in SMD. Atoms are numbered by their lines in that point's own structure, and angles are in degrees.", "free_energies": "A free energy adds to each method's energy the zero-point and thermal terms of a rigid rotor and harmonic oscillator, with Grimme's free-rotor entropy for soft modes, at 1 mol/L. Each state is the lowest arrangement that was found for it, with no symmetry number or entropy of conformers, so values are for one bond. Changes of conformer and of hydrogen bonds, the moves of protons away from an intermediate's centre or within the reactants' and products' complexes, and a metal's uptake of water are all taken to be fast.", "barriers_and_rates": "The barrier is the largest rise in free energy along the path, from the separate reactants, their complex, or any intermediate that is reached before that rise's top. B3LYP-D4, with estimated thermal terms, judges which minima off the path are so reached. But where such a minimum seemed deep enough to raise the barrier, and its way in lay within about 30 kJ/mol of that top, ωB97M-V at 25 °C settles it for all methods. Every method's barrier is along the path that is lowest by ωB97M-V, which needn't be its own lowest. Rates are Eyring's, with no tunnelling or recrossing. The continuum is that of pure water at 25 °C at every temperature, which is a rough stand-in for a hot or concentrated bath, and its own entropy is counted in the energy. Bringing molecules together costs a gas's entropy here, so a barrier from the separate reactants probably grows too fast with temperature, by roughly 15 kJ/mol in 100 K, and these rates give no reliable activation energy."}, "known_errors": "These calculations missed their check against measurements, in every method. On 31 measured rates of molecules in water, ωB97M-V's barriers are 13 kJ/mol (17%) off on average, which is over a hundredfold in rate. It orders 49 of 53 clearly different pairs of molecules' rates rightly, but its differences are about as far off as the measured ones are large. Against 19 etch rates of Si, Ge and their compounds, each taken as one site's barrier, it's 27 kJ/mol (30%) off, and orders only 16 of 21 clear pairs rightly, so it doesn't predict selectivities. Its 22 activation energies are 30 kJ/mol (51%) too low on average. No molecule tested an oxidation, fluoride's attack on Si, or any bond of Si or Ge but Si–O, and nothing tested HfO₂, ZrO₂, a low-k film or any III–V compound but AlN. For metals, ωB97M-V's barriers are 15 kJ/mol (29%) too low on average for eight exchanges on dissolved Al and Ga. Against nine etch rates of metals' oxides they are 44 (54%) too low, and order only 8 of 14 clear pairs rightly. In our own tests, three new searches in place of the one, with an earlier and less thorough way of following them up, moved 102 barriers by 4 kJ/mol (6%) on average, 13 of them by over 10, and by at most 26. Converging and vibrating the structures again in a triple-zeta basis on every atom moved 21 smaller cases' barriers by 1.2 kJ/mol (1.4%) on average, and by at most 4. The forces leave out the grid's response. Adding it, on a finer grid, moved 34 structures' free energies by 0.3 kJ/mol on average (0.4% of a typical barrier), and by at most 3.", "separate_reactants": {"about": "The zero of every level is the cluster alone at 1 mol/L, and the etchant together with its waters at 1 mol/L, each in the continuum. Its metal has taken up no more water there, so the other levels include any that it then binds. The etchant's waters are arranged as in a further search, for forms with fewer hydrogen bonds, whose softer vibrations lower the free energy. ", "cluster": {"centre": "Ti2", "centre's_charge": 1.52, "centre's_neighbours": [{"atoms": "Ti2–O7", "group": "O(Si), which leaves", "length_ang": 1.807, "bond_order": 0.95, "charge": -0.88, "hydrogen_bonds_accepted": 0}, {"atoms": "Ti2–O1", "group": "OH", "length_ang": 1.821, "bond_order": 0.98, "charge": -0.79, "hydrogen_bonds_accepted": 0, "angle_from_the_leaving_atom": 108}, {"atoms": "Ti2–O3", "group": "O(Si)", "length_ang": 1.801, "bond_order": 0.95, "charge": -0.88, "hydrogen_bonds_accepted": 0, "angle_from_the_leaving_atom": 110}, {"atoms": "Ti2–O5", "group": "O(Si)", "length_ang": 1.805, "bond_order": 0.94, "charge": -0.88, "hydrogen_bonds_accepted": 0, "angle_from_the_leaving_atom": 110}], "highest_filled_eV": -10.796, "lowest_empty_eV": 0.553, "imaginary_modes_counted_as_real_per_cm": ["7i"]}, "etchant_with_its_waters": {"molecules": "HF₂⁻ + 3 H₂O", "highest_filled_eV": -11.33, "imaginary_modes_counted_as_real_per_cm": ["52i"]}}, "mechanism": "binding first: the metal takes a new group, beside its waters or in place of one, and the bond breaks afterwards", "lowest_path_found": [{"point": "the reactants' complex", "molecules": "Si₃TiH₁₅O₆⁺ + 2 F⁻ + H₂O", "free_energy_at_25_C_kJ_per_mol": {"ωB97M-V": 23.1, "PBE0-D3(BJ)": 30.0, "r²SCAN-D4": 9.0, "LC-ωPBE-D3(BJ)": 29.9, "ωB97M-V in C-PCM": 18.7}, "energy_without_thermal_terms_by_ωB97M-V_kJ_per_mol": -85.0, "centre": "Ti2", "centre's_charge": 1.47, "centre's_neighbours": [{"atoms": "Ti2–O7", "group": "O(Si), which leaves", "length_ang": 1.826, "bond_order": 0.95, "charge": -0.86, "hydrogen_bonds_accepted": 0}, {"atoms": "Ti2–O1", "group": "OH₂", "length_ang": 2.141, "bond_order": 0.35, "charge": -0.74, "hydrogen_bonds_accepted": 0, "angle_from_the_leaving_atom": 88}, {"atoms": "Ti2–O3", "group": "O(Si)", "length_ang": 1.827, "bond_order": 0.94, "charge": -0.86, "hydrogen_bonds_accepted": 0, "angle_from_the_leaving_atom": 100}, {"atoms": "Ti2–O5", "group": "O(Si)", "length_ang": 1.822, "bond_order": 0.96, "charge": -0.85, "hydrogen_bonds_accepted": 0, "angle_from_the_leaving_atom": 101}, {"atoms": "Ti2–O11", "group": "OH₂", "length_ang": 2.162, "bond_order": 0.32, "charge": -0.74, "hydrogen_bonds_accepted": 0, "angle_from_the_leaving_atom": 90}, {"atoms": "Ti2–O12", "group": "OH₂", "length_ang": 2.165, "bond_order": 0.32, "charge": -0.73, "hydrogen_bonds_accepted": 0, "angle_from_the_leaving_atom": 166}], "imaginary_modes_counted_as_real_per_cm": ["20i"]}, {"point": "saddle 1", "what": "Between the two ends of its descents, Ti2–F10 forms and H24 moves from F10 to F9.", "unstable_mode_per_cm": "188i", "that_mode_mostly_changes": ["Ti2–F10"], "free_energy_at_25_C_kJ_per_mol": {"ωB97M-V": 30.1, "PBE0-D3(BJ)": 39.7, "r²SCAN-D4": 19.6, "LC-ωPBE-D3(BJ)": 41.9, "ωB97M-V in C-PCM": 26.6}, "energy_without_thermal_terms_by_ωB97M-V_kJ_per_mol": -65.0, "centre": "Ti2", "centre's_charge": 1.46, "centre's_neighbours": [{"atoms": "Ti2–O7", "group": "O(Si), which leaves", "length_ang": 1.851, "bond_order": 0.86, "charge": -0.89, "hydrogen_bonds_accepted": 0}, {"atoms": "Ti2–O1", "group": "OH", "length_ang": 1.843, "bond_order": 0.96, "charge": -0.81, "hydrogen_bonds_accepted": 0, "angle_from_the_leaving_atom": 98}, {"atoms": "Ti2–O3", "group": "O(Si)", "length_ang": 1.837, "bond_order": 0.91, "charge": -0.88, "hydrogen_bonds_accepted": 0, "angle_from_the_leaving_atom": 98}, {"atoms": "Ti2–O5", "group": "O(Si)", "length_ang": 1.883, "bond_order": 0.75, "charge": -0.94, "hydrogen_bonds_accepted": 0, "angle_from_the_leaving_atom": 96}, {"atoms": "Ti2–F10", "group": "FH", "length_ang": 2.542, "bond_order": 0.12, "charge": -0.57, "hydrogen_bonds_accepted": 0, "angle_from_the_leaving_atom": 84}, {"atoms": "Ti2–O13", "group": "OH₂", "length_ang": 2.251, "bond_order": 0.26, "charge": -0.73, "hydrogen_bonds_accepted": 0, "angle_from_the_leaving_atom": 171}], "other_changing_bonds": [{"atoms": "F9–H24", "length_ang": 1.231, "bond_order": 0.33}, {"atoms": "F10–H24", "length_ang": 1.069, "bond_order": 0.48}]}, {"point": "intermediate 1", "what": "an intermediate with the bond whole, and a new group other than water on the metal", "molecules": "Si₃TiH₁₃O₅F + F⁻ + 2 H₂O", "free_energy_at_25_C_kJ_per_mol": {"ωB97M-V": -14.8, "PBE0-D3(BJ)": -3.3, "r²SCAN-D4": -23.5, "LC-ωPBE-D3(BJ)": -5.2, "ωB97M-V in C-PCM": -22.3}, "energy_without_thermal_terms_by_ωB97M-V_kJ_per_mol": -119.1, "centre": "Ti2", "centre's_charge": 1.5, "centre's_neighbours": [{"atoms": "Ti2–O7", "group": "O(Si), which leaves", "length_ang": 1.849, "bond_order": 0.87, "charge": -0.89, "hydrogen_bonds_accepted": 0}, {"atoms": "Ti2–O1", "group": "OH₂", "length_ang": 2.151, "bond_order": 0.33, "charge": -0.73, "hydrogen_bonds_accepted": 0, "angle_from_the_leaving_atom": 169}, {"atoms": "Ti2–O3", "group": "O(Si)", "length_ang": 1.864, "bond_order": 0.8, "charge": -0.91, "hydrogen_bonds_accepted": 0, "angle_from_the_leaving_atom": 97}, {"atoms": "Ti2–O5", "group": "O(Si)", "length_ang": 1.853, "bond_order": 0.87, "charge": -0.89, "hydrogen_bonds_accepted": 0, "angle_from_the_leaving_atom": 99}, {"atoms": "Ti2–F9", "group": "F", "length_ang": 1.875, "bond_order": 0.65, "charge": -0.58, "hydrogen_bonds_accepted": 0, "angle_from_the_leaving_atom": 95}, {"atoms": "Ti2–O12", "group": "OH₂", "length_ang": 2.21, "bond_order": 0.28, "charge": -0.74, "hydrogen_bonds_accepted": 0, "angle_from_the_leaving_atom": 86}]}, {"point": "saddle 2", "what": "Between the two ends of its descents, Ti2–F10 forms.", "unstable_mode_per_cm": "59i", "that_mode_mostly_changes": ["Ti2–F10"], "free_energy_at_25_C_kJ_per_mol": {"ωB97M-V": 17.2, "PBE0-D3(BJ)": 29.6, "r²SCAN-D4": 7.8, "LC-ωPBE-D3(BJ)": 27.1, "ωB97M-V in C-PCM": 20.2}, "energy_without_thermal_terms_by_ωB97M-V_kJ_per_mol": -83.4, "centre": "Ti2", "centre's_charge": 1.52, "centre's_neighbours": [{"atoms": "Ti2–O7", "group": "O(Si), which leaves", "length_ang": 1.809, "bond_order": 1.0, "charge": -0.85, "hydrogen_bonds_accepted": 0}, {"atoms": "Ti2–O1", "group": "OH₂", "length_ang": 2.212, "bond_order": 0.28, "charge": -0.73, "hydrogen_bonds_accepted": 0, "angle_from_the_leaving_atom": 87}, {"atoms": "Ti2–O3", "group": "O(Si)", "length_ang": 1.834, "bond_order": 0.88, "charge": -0.89, "hydrogen_bonds_accepted": 0, "angle_from_the_leaving_atom": 109}, {"atoms": "Ti2–O5", "group": "O(Si)", "length_ang": 1.838, "bond_order": 0.88, "charge": -0.89, "hydrogen_bonds_accepted": 0, "angle_from_the_leaving_atom": 108}, {"atoms": "Ti2–F9", "group": "F", "length_ang": 1.854, "bond_order": 0.69, "charge": -0.54, "hydrogen_bonds_accepted": 1, "angle_from_the_leaving_atom": 98}, {"atoms": "Ti2–F10", "group": "F", "length_ang": 2.906, "bond_order": 0.06, "charge": -0.66, "hydrogen_bonds_accepted": 3, "angle_from_the_leaving_atom": 171}], "other_imaginary_modes_counted_as_real_per_cm": ["45i"]}, {"point": "intermediate 2", "what": "an intermediate with the bond whole, and a new group other than water on the metal", "molecules": "Si₃TiH₁₁O₄F₂⁻ + 3 H₂O", "free_energy_at_25_C_kJ_per_mol": {"ωB97M-V": -39.4, "PBE0-D3(BJ)": -23.4, "r²SCAN-D4": -46.0, "LC-ωPBE-D3(BJ)": -26.6, "ωB97M-V in C-PCM": -46.9}, "energy_without_thermal_terms_by_ωB97M-V_kJ_per_mol": -141.7, "centre": "Ti2", "centre's_charge": 1.52, "centre's_neighbours": [{"atoms": "Ti2–O7", "group": "O(Si), which leaves", "length_ang": 1.85, "bond_order": 0.87, "charge": -0.89, "hydrogen_bonds_accepted": 0}, {"atoms": "Ti2–O1", "group": "OH₂", "length_ang": 2.213, "bond_order": 0.28, "charge": -0.74, "hydrogen_bonds_accepted": 0, "angle_from_the_leaving_atom": 176}, {"atoms": "Ti2–O3", "group": "O(Si)", "length_ang": 1.935, "bond_order": 0.65, "charge": -0.95, "hydrogen_bonds_accepted": 1, "angle_from_the_leaving_atom": 94}, {"atoms": "Ti2–O5", "group": "O(Si)", "length_ang": 1.859, "bond_order": 0.84, "charge": -0.91, "hydrogen_bonds_accepted": 0, "angle_from_the_leaving_atom": 99}, {"atoms": "Ti2–F9", "group": "F", "length_ang": 1.883, "bond_order": 0.64, "charge": -0.58, "hydrogen_bonds_accepted": 0, "angle_from_the_leaving_atom": 94}, {"atoms": "Ti2–F10", "group": "F", "length_ang": 1.946, "bond_order": 0.5, "charge": -0.59, "hydrogen_bonds_accepted": 1, "angle_from_the_leaving_atom": 94}]}, {"point": "saddle 3", "what": "Between the two ends of its descents, H29 moves from O13 to O7.", "unstable_mode_per_cm": "292i", "that_mode_mostly_changes": ["O7–H29", "O13–H29"], "free_energy_at_25_C_kJ_per_mol": {"ωB97M-V": 2.3, "PBE0-D3(BJ)": 10.5, "r²SCAN-D4": -14.5, "LC-ωPBE-D3(BJ)": 11.6, "ωB97M-V in C-PCM": -3.3}, "energy_without_thermal_terms_by_ωB97M-V_kJ_per_mol": -94.0, "centre": "Ti2", "centre's_charge": 1.53, "centre's_neighbours": [{"atoms": "Ti2–O7", "group": "O(Si), which leaves", "length_ang": 2.074, "bond_order": 0.41, "charge": -0.94, "hydrogen_bonds_accepted": 1}, {"atoms": "Ti2–O1", "group": "OH", "length_ang": 1.953, "bond_order": 0.65, "charge": -0.83, "hydrogen_bonds_accepted": 1, "angle_from_the_leaving_atom": 86}, {"atoms": "Ti2–O3", "group": "O(Si)", "length_ang": 1.872, "bond_order": 0.82, "charge": -0.91, "hydrogen_bonds_accepted": 0, "angle_from_the_leaving_atom": 177}, {"atoms": "Ti2–O5", "group": "O(Si)", "length_ang": 1.904, "bond_order": 0.72, "charge": -0.94, "hydrogen_bonds_accepted": 0, "angle_from_the_leaving_atom": 87}, {"atoms": "Ti2–F9", "group": "F", "length_ang": 1.891, "bond_order": 0.62, "charge": -0.59, "hydrogen_bonds_accepted": 0, "angle_from_the_leaving_atom": 89}, {"atoms": "Ti2–F10", "group": "F", "length_ang": 1.946, "bond_order": 0.51, "charge": -0.59, "hydrogen_bonds_accepted": 1, "angle_from_the_leaving_atom": 86}], "other_changing_bonds": [{"atoms": "O7–H29", "length_ang": 1.302, "bond_order": 0.33}, {"atoms": "O13–H29", "length_ang": 1.131, "bond_order": 0.5}]}, {"point": "intermediate 3", "what": "an intermediate with the bond whole, and a new group other than water on the metal", "molecules": "Si₃TiH₁₁O₄F₂⁻ + 3 H₂O", "free_energy_at_25_C_kJ_per_mol": {"ωB97M-V": -18.4, "PBE0-D3(BJ)": -2.9, "r²SCAN-D4": -23.4, "LC-ωPBE-D3(BJ)": -6.4, "ωB97M-V in C-PCM": -24.6}, "energy_without_thermal_terms_by_ωB97M-V_kJ_per_mol": -115.9, "note": "It's the same molecule as intermediate 4, but for its conformer and any protons away from the centre, with a like group named as the one that leaves. So no saddle need be crossed between them.", "centre": "Ti2", "centre's_charge": 1.52, "centre's_neighbours": [{"atoms": "Ti2–O7", "group": "OH(Si), which leaves", "length_ang": 2.232, "bond_order": 0.25, "charge": -0.87, "hydrogen_bonds_accepted": 0}, {"atoms": "Ti2–O1", "group": "OH", "length_ang": 1.852, "bond_order": 0.94, "charge": -0.79, "hydrogen_bonds_accepted": 0, "angle_from_the_leaving_atom": 176}, {"atoms": "Ti2–O3", "group": "O(Si)", "length_ang": 1.888, "bond_order": 0.72, "charge": -0.93, "hydrogen_bonds_accepted": 0, "angle_from_the_leaving_atom": 80}, {"atoms": "Ti2–O5", "group": "O(Si)", "length_ang": 1.87, "bond_order": 0.82, "charge": -0.91, "hydrogen_bonds_accepted": 0, "angle_from_the_leaving_atom": 89}, {"atoms": "Ti2–F9", "group": "F", "length_ang": 1.926, "bond_order": 0.54, "charge": -0.58, "hydrogen_bonds_accepted": 1, "angle_from_the_leaving_atom": 83}, {"atoms": "Ti2–F10", "group": "F", "length_ang": 1.936, "bond_order": 0.52, "charge": -0.59, "hydrogen_bonds_accepted": 1, "angle_from_the_leaving_atom": 84}], "imaginary_modes_counted_as_real_per_cm": ["9i"]}, {"point": "held point 1", "what": "No lower saddle was found for this part, in which Ti2–O7 breaks. In its place this is the structure relaxed with Ti2–O7 held apart, from which DFT falls to the bonded side when it's let go.", "force_left_on_that_bond_eV_per_ang": 0.08, "free_energy_at_25_C_kJ_per_mol": {"ωB97M-V": 6.0, "PBE0-D3(BJ)": 16.4, "r²SCAN-D4": -2.7, "LC-ωPBE-D3(BJ)": 12.3, "ωB97M-V in C-PCM": 0.2}, "energy_without_thermal_terms_by_ωB97M-V_kJ_per_mol": -93.0, "centre": "Ti2", "centre's_charge": 1.54, "centre's_neighbours": [{"atoms": "Ti2–O7", "group": "OH(Si), which leaves", "length_ang": 3.187, "bond_order": 0.04, "charge": -0.93, "hydrogen_bonds_accepted": 0}, {"atoms": "Ti2–O1", "group": "OH", "length_ang": 1.788, "bond_order": 1.12, "charge": -0.75, "hydrogen_bonds_accepted": 0, "angle_from_the_leaving_atom": 177}, {"atoms": "Ti2–O3", "group": "O(Si)", "length_ang": 1.984, "bond_order": 0.55, "charge": -0.96, "hydrogen_bonds_accepted": 2, "angle_from_the_leaving_atom": 82}, {"atoms": "Ti2–O5", "group": "O(Si)", "length_ang": 1.872, "bond_order": 0.76, "charge": -0.92, "hydrogen_bonds_accepted": 0, "angle_from_the_leaving_atom": 77}, {"atoms": "Ti2–F9", "group": "F", "length_ang": 1.872, "bond_order": 0.66, "charge": -0.58, "hydrogen_bonds_accepted": 0, "angle_from_the_leaving_atom": 77}, {"atoms": "Ti2–F10", "group": "F", "length_ang": 1.864, "bond_order": 0.66, "charge": -0.57, "hydrogen_bonds_accepted": 0, "angle_from_the_leaving_atom": 73}]}, {"point": "the products' complex", "molecules": "Si₂TiH₉O₄F₂⁻ + SiH₄O + 2 H₂O", "free_energy_at_25_C_kJ_per_mol": {"ωB97M-V": -21.5, "PBE0-D3(BJ)": -8.3, "r²SCAN-D4": -29.0, "LC-ωPBE-D3(BJ)": -10.5, "ωB97M-V in C-PCM": -28.5}, "energy_without_thermal_terms_by_ωB97M-V_kJ_per_mol": -121.2, "centre": "Ti2", "centre's_charge": 1.53, "centre's_neighbours": [{"atoms": "Ti2–O7", "group": "OH(Si), which leaves", "length_ang": 3.95, "bond_order": 0, "charge": -0.92, "hydrogen_bonds_accepted": 1}, {"atoms": "Ti2–O1", "group": "OH₂", "length_ang": 2.24, "bond_order": 0.27, "charge": -0.75, "hydrogen_bonds_accepted": 0}, {"atoms": "Ti2–O3", "group": "O(Si)", "length_ang": 1.861, "bond_order": 0.85, "charge": -0.9, "hydrogen_bonds_accepted": 0}, {"atoms": "Ti2–O5", "group": "O(Si)", "length_ang": 1.865, "bond_order": 0.8, "charge": -0.92, "hydrogen_bonds_accepted": 0}, {"atoms": "Ti2–F9", "group": "F", "length_ang": 1.887, "bond_order": 0.63, "charge": -0.59, "hydrogen_bonds_accepted": 0}, {"atoms": "Ti2–F10", "group": "F", "length_ang": 1.927, "bond_order": 0.54, "charge": -0.59, "hydrogen_bonds_accepted": 1}, {"atoms": "Ti2–O12", "group": "OH", "length_ang": 1.927, "bond_order": 0.7, "charge": -0.81, "hydrogen_bonds_accepted": 1}]}], "barrier": {"at_25_C_kJ_per_mol": {"ωB97M-V": 45.3, "PBE0-D3(BJ)": 39.9, "r²SCAN-D4": 43.3, "LC-ωPBE-D3(BJ)": 41.9, "ωB97M-V in C-PCM": 47.2}, "range_over_the_methods_kJ_per_mol": 7.3, "that_range_as_percent_of_ωB97M-V's_barrier": 16, "by_ωB97M-V_it_runs": "from intermediate 2 to held point 1", "its_parts_by_ωB97M-V_kJ_per_mol": {"energy_in_a_vacuum": 60.6, "the_continuum": -11.9, "zero_point_energy": -4.2, "thermal_enthalpy": -1.8, "minus_T_times_entropy": 2.7}, "the_same_rise_by_the_structures'_B3LYP-D4_kJ_per_mol": 32.9}, "rates": [{"celsius": 25, "barrier_by_ωB97M-V_kJ_per_mol": 45.3, "log10_of_the_rate_per_second_with_1_mol_per_L_of_etchant": {"ωB97M-V": 4.9, "PBE0-D3(BJ)": 5.8, "r²SCAN-D4": 5.2, "LC-ωPBE-D3(BJ)": 5.4, "ωB97M-V in C-PCM": 4.5}}, {"celsius": 80, "barrier_by_ωB97M-V_kJ_per_mol": 45.8, "log10_of_the_rate_per_second_with_1_mol_per_L_of_etchant": {"ωB97M-V": 6.1, "PBE0-D3(BJ)": 4.8, "r²SCAN-D4": 6.4, "LC-ωPBE-D3(BJ)": 4.5, "ωB97M-V in C-PCM": 5.8}}], "other_minima": [{"point": "intermediate 4", "what": "an intermediate with the bond whole, and a new group other than water on the metal", "molecules": "Si₃TiH₁₁O₄F₂⁻ + 3 H₂O", "free_energy_at_25_C_kJ_per_mol": {"ωB97M-V": -19.6, "PBE0-D3(BJ)": -2.5, "r²SCAN-D4": -24.2, "LC-ωPBE-D3(BJ)": -7.3, "ωB97M-V in C-PCM": -23.4}, "energy_without_thermal_terms_by_ωB97M-V_kJ_per_mol": -120.6, "note": "It's the same molecule as intermediate 3, but for its conformer and any protons away from the centre, with a like group named as the one that leaves. So no saddle need be crossed between them.", "centre": "Ti2", "centre's_charge": 1.52, "centre's_neighbours": [{"atoms": "Ti2–O7", "group": "O(Si), which leaves", "length_ang": 1.898, "bond_order": 0.71, "charge": -0.94, "hydrogen_bonds_accepted": 0}, {"atoms": "Ti2–O1", "group": "OH", "length_ang": 1.847, "bond_order": 0.95, "charge": -0.79, "hydrogen_bonds_accepted": 0, "angle_from_the_leaving_atom": 99}, {"atoms": "Ti2–O3", "group": "OH(Si)", "length_ang": 2.252, "bond_order": 0.23, "charge": -0.86, "hydrogen_bonds_accepted": 0, "angle_from_the_leaving_atom": 80}, {"atoms": "Ti2–O5", "group": "O(Si)", "length_ang": 1.871, "bond_order": 0.81, "charge": -0.92, "hydrogen_bonds_accepted": 0, "angle_from_the_leaving_atom": 93}, {"atoms": "Ti2–F9", "group": "F", "length_ang": 1.926, "bond_order": 0.54, "charge": -0.59, "hydrogen_bonds_accepted": 1, "angle_from_the_leaving_atom": 163}, {"atoms": "Ti2–F10", "group": "F", "length_ang": 1.922, "bond_order": 0.55, "charge": -0.58, "hydrogen_bonds_accepted": 1, "angle_from_the_leaving_atom": 89}]}], "net_reaction": {"about": "That bond's reaction with the neutral reagent, between separate molecules in the continuum with no explicit water, each at 1 mol/L but for water, which is pure. Against eight measured equilibria, ωB97M-V's net reactions are 28 kJ/mol (109%) too favourable for the four in which HF replaces a borate's OH, and 6 (47%) off on average for the rest. Against the NBS tables (Wagman et al., J. Phys. Chem. Ref. Data 11, Suppl. 2, 1982), ωB97M-V in SMD hydrates a lone HF 14 kJ/mol (43%) too weakly, and a water 4 kJ/mol (16%) too strongly, which by itself makes the side with HF too high.", "smiles": "F + [OH][Ti]([O][SiH3])([O][SiH3])[O][SiH3] >> O[SiH3] + [OH][Ti]([F])([O][SiH3])[O][SiH3]", "free_energy_at_25_C_kJ_per_mol": {"ωB97M-V": -30.3, "PBE0-D3(BJ)": -27.1, "r²SCAN-D4": -32.3, "LC-ωPBE-D3(BJ)": -30.6, "CCSD(T)": -24.0, "ωB97M-V in C-PCM": -25.7}, "energy_without_thermal_terms_by_ωB97M-V_kJ_per_mol": -28.5}, "other_saddles_or_held_points": {"about": "These are the structures' own B3LYP-D4 energies, with no thermal terms, above the reactants' complex. None is on the paths above.", "list": [{"between": ["intermediate 1", "an intermediate with the bond whole, and a new group other than water on the metal"], "is_a_saddle": true, "energy_kJ_per_mol": -1.0, "changing_bonds_ang": ["O–H 1.25", "O–H 1.17"]}, {"between": ["intermediate 4", "an intermediate with the bond whole, and a new group other than water on the metal"], "is_a_saddle": true, "energy_kJ_per_mol": 19.0, "changing_bonds_ang": ["O–H 1.47", "O–H 1.49", "O–H 1.04", "O–H 1.19", "O–H 1.04", "O–H 1.23"]}, {"between": ["the products' complex", "an intermediate with the bond whole, and a new group other than water on the metal"], "is_a_saddle": true, "energy_kJ_per_mol": 19.7, "changing_bonds_ang": ["O–H 1.24", "Ti–O 3.10", "F–H 1.10"]}, {"between": ["intermediate 3", "an intermediate with the bond whole, and a new group other than water on the metal"], "is_a_saddle": true, "energy_kJ_per_mol": 20.9, "changing_bonds_ang": ["O–H 1.48", "O–H 1.49", "O–H 1.21", "O–H 1.04", "O–H 1.21", "O–H 1.04"]}, {"between": ["the products' complex", "intermediate 2"], "is_a_saddle": true, "energy_kJ_per_mol": 22.4, "changing_bonds_ang": ["O–H 1.09", "Ti–O 3.05", "O–H 1.36"]}, {"between": ["intermediate 3", "intermediate 1"], "is_a_saddle": true, "energy_kJ_per_mol": 25.0, "changing_bonds_ang": ["Ti–F 2.65", "F–H 1.05", "O–H 1.33"]}]}, "starts_in_the_search": 8217, "doubts": ["Some of these results are doubtful; see the notes after them."], "series": ["M(OSiH₃)₂(OH)–OSiH₃, in which what changes is the element M", "Ti(OSiH₃)₂(OH)–OSiH₃ with each etchant"], "structures_ang": {"the separate cluster": ["O 1.269 -1.423 2.219", "Ti 0.492 -0.618 0.782", "O -1.179 -0.075 1.178", "Si -2.641 0.679 1.158", "O 1.432 0.839 0.281", "Si 1.769 2.335 -0.317", "O 0.451 -1.814 -0.571", "Si 0.223 -2.368 -2.105", "H 1.344 -1.009 3.094", "H -2.449 2.135 0.949", "H -3.471 0.128 0.058", "H -3.324 0.451 2.455", "H 2.360 2.204 -1.671", "H 2.735 3.013 0.581", "H 0.523 3.136 -0.398", "H -1.205 -2.221 -2.484", "H 1.065 -1.593 -3.049", "H 0.605 -3.800 -2.161"], "the reactants' complex": ["O 0.611 0.223 -1.508", "Ti -0.249 -0.623 0.261", "O -1.007 -0.896 1.901", "Si -1.428 -0.469 3.426", "O 1.127 -1.817 0.294", "Si 2.685 -2.326 0.355", "O -1.457 -1.490 -0.800", "Si -2.410 -1.601 -2.129", "F 2.687 1.427 -0.615", "F -0.892 2.225 -2.055", "O -1.427 1.185 0.133", "O 1.098 0.795 1.189", "O 1.300 3.636 -1.341", "H 1.497 0.648 -1.304", "H -2.903 -0.549 3.580", "H -0.986 0.919 3.715", "H -0.790 -1.394 4.397", "H 3.341 -2.123 -0.962", "H 3.435 -1.572 1.391", "H 2.709 -3.771 0.692", "H -3.077 -2.927 -2.138", "H -3.445 -0.536 -2.107", "H -1.597 -1.456 -3.363", "H -1.316 1.691 -0.749", "H -2.377 1.045 0.266", "H 0.056 0.969 -1.883", "H 0.651 1.596 1.503", "H 1.822 1.112 0.542", "H 1.876 2.886 -1.067", "H 0.466 3.193 -1.623"], "saddle 1": ["O 1.652 -0.819 -1.332", "Ti 0.555 -0.627 0.137", "O 1.643 -1.132 1.527", "Si 1.700 -1.834 3.010", "O -0.798 0.301 1.061", "Si -2.356 0.779 1.016", "O -0.398 -2.205 -0.038", "Si -1.560 -3.212 0.523", "F -0.403 2.099 -2.844", "F -0.992 0.186 -1.710", "O -0.048 3.519 -0.632", "O 2.147 1.310 -3.044", "O 1.449 1.438 0.173", "H 1.854 -0.118 -1.995", "H 0.938 -3.110 3.002", "H 1.110 -0.932 4.034", "H 3.113 -2.113 3.368", "H -2.838 0.993 2.409", "H -2.529 2.060 0.280", "H -3.232 -0.244 0.384", "H -2.677 -3.300 -0.454", "H -0.996 -4.572 0.720", "H -2.101 -2.731 1.822", "H -0.730 1.074 -2.245", "H -0.249 3.099 -1.504", "H -0.906 3.582 -0.184", "H 2.357 1.091 -3.964", "H 1.229 1.671 -3.067", "H 2.212 1.539 -0.417", "H 0.854 2.210 -0.038"], "intermediate 1": ["O -1.521 -1.188 -0.449", "Ti 0.493 -0.896 0.248", "O -0.134 0.745 0.873", "Si -0.201 2.367 0.968", "O 0.137 -1.794 1.830", "Si -0.171 -1.328 3.373", "O 2.291 -0.555 0.514", "Si 3.388 0.568 0.971", "F 0.774 -2.454 -0.755", "F -1.180 0.498 -3.271", "O -2.881 0.961 -1.368", "O 0.754 0.144 -1.684", "O -1.769 -2.026 -3.019", "H -1.581 -1.665 -1.318", "H -1.481 2.877 0.402", "H 0.916 2.998 0.216", "H -0.122 2.803 2.387", "H -0.226 -2.533 4.239", "H -1.473 -0.618 3.464", "H 0.900 -0.430 3.877", "H 3.809 1.390 -0.194", "H 4.585 -0.108 1.533", "H 2.819 1.470 2.006", "H -2.686 1.813 -0.949", "H -2.046 -0.358 -0.601", "H -2.261 0.899 -2.148", "H 1.465 -0.234 -2.223", "H -0.025 0.292 -2.317", "H -1.535 -1.082 -3.244", "H -1.037 -2.560 -3.361"], "saddle 2": ["O -0.242 0.670 -1.949", "Ti -0.039 1.307 0.160", "O 1.601 0.498 0.011", "Si 2.646 -0.719 0.363", "O -1.823 0.891 0.309", "Si -3.043 -0.205 0.401", "O 0.088 2.999 -0.464", "Si 0.507 4.117 -1.602", "F 0.163 1.687 1.963", "F -0.311 -1.527 0.743", "O -0.306 -1.954 -1.787", "O 0.509 -3.956 1.322", "O -0.328 -0.786 3.274", "H -1.072 0.965 -2.354", "H 2.432 -1.892 -0.519", "H 4.025 -0.213 0.127", "H 2.541 -1.135 1.782", "H -2.959 -1.213 -0.683", "H -4.323 0.538 0.234", "H -3.079 -0.882 1.718", "H 0.472 5.464 -0.981", "H 1.875 3.840 -2.108", "H -0.455 4.066 -2.730", "H -0.249 -0.334 -2.013", "H -0.307 -1.862 -0.788", "H 0.546 -2.360 -2.005", "H 0.220 -3.032 1.103", "H 1.414 -4.016 0.985", "H -0.346 -1.119 2.341", "H -0.156 0.162 3.147"], "intermediate 2": ["O -1.465 -0.503 -1.229", "Ti -0.724 -0.219 0.837", "O 1.059 -0.429 0.113", "Si 2.060 -1.721 0.030", "O -0.778 1.591 0.419", "Si -1.618 2.880 -0.120", "O -0.140 -0.089 2.588", "Si 1.141 -0.058 3.602", "F -2.549 -0.265 1.295", "F -0.808 -2.164 0.849", "O 1.901 1.610 -1.458", "O -1.400 -3.265 -1.493", "O -0.183 0.964 -3.096", "H -1.483 -1.440 -1.527", "H 1.601 -2.720 -0.970", "H 2.197 -2.401 1.346", "H 3.410 -1.252 -0.384", "H -0.737 3.759 -0.934", "H -2.135 3.675 1.027", "H -2.772 2.465 -0.960", "H 2.391 0.286 2.875", "H 1.322 -1.383 4.251", "H 0.914 0.959 4.663", "H 1.606 0.924 -0.804", "H -1.192 -3.075 -0.549", "H 1.773 2.459 -1.009", "H -1.005 0.021 -1.938", "H -2.283 -3.664 -1.484", "H -0.688 1.748 -3.360", "H 0.586 1.308 -2.575"], "saddle 3": ["O 0.908 0.827 -0.038", "Ti -0.946 0.402 -0.482", "O -1.041 1.863 -1.648", "Si -0.534 2.556 -3.034", "O -0.414 -0.842 -1.822", "Si 1.030 -1.199 -2.492", "O -0.761 -1.157 0.874", "Si -0.943 -2.753 0.514", "F -2.756 -0.081 -0.737", "F -1.555 1.476 1.022", "O -0.756 1.673 3.506", "O 2.541 -0.034 1.819", "O 0.313 -0.661 2.998", "H 1.245 1.651 -0.418", "H -0.700 1.634 -4.189", "H 0.903 2.933 -2.941", "H -1.323 3.788 -3.300", "H 2.016 -1.694 -1.496", "H 0.845 -2.263 -3.516", "H 1.622 -0.014 -3.169", "H -1.074 -3.499 1.796", "H 0.228 -3.310 -0.209", "H -2.161 -3.000 -0.294", "H 1.982 0.283 1.042", "H 1.254 -0.456 2.681", "H -1.136 1.695 2.590", "H -1.519 1.663 4.105", "H 3.030 -0.805 1.493", "H -0.222 -0.891 2.028", "H -0.074 0.216 3.317"], "intermediate 3": ["O 2.338 1.943 0.109", "Ti 0.936 0.736 0.019", "O -0.350 1.821 -0.839", "Si -0.617 3.039 -1.883", "O 1.492 -0.044 -1.587", "Si 1.110 -0.504 -3.103", "O -0.812 -0.651 0.053", "Si -2.249 -0.331 -0.736", "F 1.785 -0.698 0.987", "F 0.275 1.308 1.746", "O -1.020 -2.307 2.042", "O -0.852 -0.122 3.690", "O 1.577 -3.214 1.798", "H 2.354 2.565 0.852", "H 0.578 3.308 -2.728", "H -1.760 2.718 -2.778", "H -0.947 4.291 -1.147", "H 2.352 -0.697 -3.898", "H 0.274 0.521 -3.783", "H 0.356 -1.787 -3.094", "H -1.993 -0.134 -2.176", "H -3.099 -1.536 -0.554", "H -2.961 0.833 -0.164", "H -0.407 0.438 3.008", "H -0.142 -2.756 2.061", "H -0.862 -1.331 0.809", "H -0.971 -1.621 2.752", "H -0.222 -0.179 4.423", "H 2.078 -3.317 2.621", "H 1.758 -2.292 1.499"], "held point 1": ["O -0.770 0.034 2.564", "Ti -0.843 -0.482 0.854", "O 0.204 0.969 -0.003", "Si 1.843 1.113 -0.061", "O 0.665 -1.568 0.633", "Si 1.668 -2.803 0.970", "O -1.122 -1.445 -2.172", "Si 0.098 -2.453 -2.638", "F -1.920 -2.008 0.985", "F -2.324 0.396 0.139", "O -1.051 3.335 0.615", "O -1.376 2.546 3.200", "O -0.774 1.192 -2.548", "H -1.052 -0.481 -2.404", "H 2.167 2.519 -0.429", "H 2.444 0.223 -1.086", "H 2.476 0.827 1.252", "H 2.401 -2.544 2.239", "H 0.920 -4.081 1.120", "H 2.667 -2.974 -0.116", "H -0.100 -2.911 -4.040", "H 0.063 -3.637 -1.749", "H 1.420 -1.787 -2.551", "H -1.018 0.964 2.851", "H -0.388 4.031 0.493", "H -0.600 2.499 0.338", "H -2.308 2.646 3.448", "H -1.304 2.938 2.291", "H -1.599 1.697 -2.593", "H -0.486 1.243 -1.604"], "the products' complex": ["O -0.917 -1.917 -1.132", "Ti -0.114 -1.463 0.910", "O 0.634 -1.182 2.590", "Si 1.578 -0.010 3.241", "O 0.773 -0.023 0.125", "Si 1.647 0.787 -0.981", "O -2.107 1.756 -0.216", "Si -1.408 3.174 0.251", "F -1.142 -2.948 1.458", "F 1.232 -2.717 0.337", "O 1.338 -3.085 -2.297", "O -1.705 -0.394 1.110", "O -1.890 0.244 -2.470", "H -1.266 -1.130 -1.628", "H 0.933 1.323 3.125", "H 1.789 -0.308 4.682", "H 2.905 0.045 2.573", "H 0.786 1.686 -1.793", "H 2.331 -0.157 -1.908", "H 2.683 1.619 -0.314", "H -2.183 3.818 1.345", "H -0.018 2.969 0.730", "H -1.401 4.072 -0.928", "H 1.874 -2.379 -2.692", "H -2.511 -0.862 1.375", "H 1.523 -3.027 -1.332", "H -0.230 -2.314 -1.714", "H -1.968 0.921 0.353", "H -1.207 0.596 -3.061", "H -1.959 0.905 -1.738"], "intermediate 4": ["O 1.864 2.659 0.174", "Ti 0.799 1.153 0.075", "O -0.546 -0.653 0.047", "Si -2.184 -0.578 -0.263", "O 1.442 0.541 -1.572", "Si 1.327 -0.705 -2.619", "O -0.752 1.923 -0.703", "Si -1.232 2.638 -2.085", "F 1.993 -0.054 0.984", "F 0.033 1.463 1.810", "O -0.938 -0.384 3.480", "O 1.420 -1.773 2.961", "O 0.334 -3.001 0.797", "H 2.421 2.896 -0.584", "H -2.716 -1.941 -0.015", "H -2.853 0.376 0.647", "H -2.446 -0.215 -1.672", "H -0.067 -0.912 -3.088", "H 1.797 -1.971 -1.994", "H 2.181 -0.430 -3.806", "H -0.579 3.968 -2.244", "H -0.897 1.821 -3.281", "H -2.704 2.844 -2.064", "H 1.752 -1.108 2.317", "H -0.177 -1.554 0.313", "H -1.051 0.025 4.351", "H -0.639 0.347 2.890", "H 0.586 -1.362 3.288", "H 1.052 -3.299 0.216", "H 0.778 -2.715 1.638"]}, "notes_on_the_results": {"doubts": ["The highest point of the climb is held point 1, and no saddle, so the barrier is only a rough one."]}, "run_times": ["search by a learned potential (OrbMol-v2) plus a model of solvation (30 atoms): 862 s on 32 vCPUs (AMD EPYC).", "convergence of saddles, with the descents to their ends, by B3LYP-D4 in C-PCM water, in PySCF, 19 runs (30 atoms): 194 to 2,063 s each on 16 vCPUs (AMD EPYC, Intel Xeon).", "relaxation of the lowest candidates by B3LYP-D4 in C-PCM water, in PySCF, 11 runs (30 atoms): 79 to 1,058 s each on 16 vCPUs (AMD EPYC, Intel Xeon).", "search by a learned potential (OrbMol-v2) plus a model of solvation, 6 runs (12 to 30 atoms): 97 to 2,889 s each on 16 vCPUs (AMD EPYC, Intel Xeon).", "vibrations by B3LYP-D4 in C-PCM water, in PySCF, 14 runs (30 atoms): 720 to 2,162 s each on 32 vCPUs (AMD EPYC, Intel Xeon).", "def2-TZVPD single points in PySCF, in four functionals in SMD water, and in ωB97M-V also in C-PCM and a vacuum, 20 runs (30 atoms): 878 to 1,422 s each on 8 vCPUs (AMD EPYC, Intel Xeon).", "relaxation of the lowest candidates by B3LYP-D4 in C-PCM water, in PySCF, 2 runs (14 to 18 atoms): 323 to 382 s each on 8 vCPUs (AMD EPYC).", "vibrations by B3LYP-D4 in C-PCM water, in PySCF, 2 runs (14 to 18 atoms): 192 to 321 s each on 16 vCPUs (AMD EPYC).", "relaxation of the lowest candidates by B3LYP-D4 in C-PCM water, in PySCF, 6 runs (2 to 12 atoms): 12 to 130 s each on 4 vCPUs (AMD EPYC, Intel Xeon).", "vibrations by B3LYP-D4 in C-PCM water, in PySCF, 5 runs (2 to 12 atoms): 7 to 189 s each on 4 vCPUs (AMD EPYC, Intel Xeon).", "def2-TZVPD single points in PySCF, in four functionals in SMD water, and in ωB97M-V also in C-PCM and a vacuum, 6 runs (2 to 18 atoms): 11 to 432 s each on 4 vCPUs (AMD EPYC, Intel Xeon).", "search by a learned potential (OrbMol-v2) plus a model of solvation, 2 runs (2 to 6 atoms): 11 to 18 s each on 4 vCPUs (AMD EPYC)."]}